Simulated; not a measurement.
{"formula": "Ti6MnAs2", "space_group": "P-62m", "property": "magnetic ground state among collinear orders", "method": {"name": "r²SCAN", "program": "dft", "known_error": "On metals of V to Ni other than oxides and halides in our tests, it told rightly whether a magnet has a net moment or is an antiferromagnet in 82 of 96, made strong magnets' net moments 14% too large on average, and gave moments to 13 of 22 that have no magnetic order. Its competing phases and elements may have used any of our builds. Put on one zero, their energies agreed within 0.13 meV per atom in nine of ten, but about one magnetic run in fifty ended in another state."}, "notes": ["The moments are spins alone, and a site's is that within a sphere whose radius is about 0.4 of its atom's shortest bond.", "A label such as Ti1 counts that element's sites, in the structure's order.", "The polarisation is averaged over about 0.1 eV.", "Moments that are too large can reverse the polarisation's sign, as they do in iron.", "In our tests r²SCAN made most magnetic metals' net moments too large, a few by over half. A weak moment can be several times too large, and even a large one may not be real."], "caution": "Some of these results are doubtful; see the notes after them.", "values": {"magnetic_order": "ferromagnetic", "kind_of_order_is_decided_in_this_method": true, "net_moment_μB_per_formula_unit": 3.5, "magnetisation_T": 0.29, "site_moments_μB": {"Ti1": 0.27, "Ti2": 0.08, "Mn": 2.08}, "spin_polarisation_at_fermi_level_percent": 8, "list_of_orders": [{"order": "parallel spins", "energy_meV_per_magnetic_atom": 0}, {"order": "spins opposed in none of the Mn–Mn pairs at 3.45 Å and 1/3 at 6.91 Å", "energy_meV_per_magnetic_atom": 11.5}, {"order": "spins opposed in none of the Mn–Mn pairs at 3.45 Å and 2/3 at 6.91 Å", "energy_meV_per_magnetic_atom": 23}, {"order": "spins opposed in half of the Mn–Mn pairs at 3.45 Å and none at 6.91 Å", "energy_meV_per_magnetic_atom": 62}, {"order": "spins opposed in all of the Mn–Mn pairs at 3.45 Å and none at 6.91 Å", "energy_meV_per_magnetic_atom": 112}]}, "structure": {"cell": {"a": 6.907, "c": 3.445}, "sites": [["Ti", "3f", 0.412, 0, 0], ["Ti", "3g", 0.7515, 0, 0.5], ["Mn", "1a", 0, 0, 0], ["As", "2d", "1/3", "2/3", 0.5]], "relaxed_in": "r²SCAN", "starting_structure": "a calculated one from the Open Quantum Materials Database"}, "ground_state": {"method": "r²SCAN", "program": "dft", "energy_above_hull_meV_per_atom": 38}, "notes_on_the_results": {"notes": ["By their coarse meshes of k-points, the list's energies can be several meV off.", "This is the lowest state found from 12 collinear starts. The list's distances and energies, per Mn, are from rougher runs with fewer k-points, on the structure relaxed from parallel spins. With the two compared states relaxed and with the full k-points, the best other state of short period (spins opposed in none of the pairs at 3.45 Å and 2/3 at 6.91 Å) lies 21 meV per Mn higher. An order that turns over less often, as with two layers up and two down, or unevenly, as with one spin in four, lies closer to parallel spins, at +10.9 meV per Mn with the full k-points, but isn't counted as the best other state. The list leaves out further states, from +84 up."]}}